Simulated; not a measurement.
{"title": "On fluorinated wurtzite ZnO(10-10), with 11.9 F per nm², one Zn atom takes 2 Br in exchange for the surface's halide", "sort": "ligand exchange", "process": "A model of a step in thermal atomic layer etching. Materials and reagents are varied systematically, so this pair needn't be a known or workable etch.", "surface": "fluorinated wurtzite ZnO(10-10), with 11.9 F per nm². The reacting atom is one of the top Zn atoms, chosen for its bonds to F. It starts with 4 F and 1 O as neighbours, of which no F is terminal.", "notation": "Each energy is that of its equation's right side less the left, so it's negative where energy is released. What isn't in square brackets is a gas.", "series": [{"series": "On fluorides and fluorinated surfaces, a metal atom takes 2 Br in exchange for the surface's halide", "what_changes": "the surface", "here": "fluorinated wurtzite ZnO(10-10), with 11.9 F per nm²"}, {"series": "On fluorinated wurtzite ZnO(10-10), with 11.9 F per nm², one Zn atom takes 2 of an anionic ligand in exchange for the surface's halide", "what_changes": "the ligand", "here": "Br"}, {"series": "On fluorinated wurtzite ZnO(10-10), with 11.9 F per nm², one Zn atom takes one Br after another", "what_changes": "their number", "here": 2}, {"series": "On fluorides and fluorinated surfaces, a metal atom takes as many Br as its valence", "what_changes": "the surface", "here": "fluorinated wurtzite ZnO(10-10), with 11.9 F per nm²"}], "method": {"slab": "The slab was cut from the bulk crystal, with 4 bilayers, of which the lowest 2 are held. Some of the top layer's O were each exchanged for two F, at places that were sought with the learned potential PET-MAD and ranked in r²SCAN+rVV10. That layer is an oxyfluoride, with about a quarter of the F below the surface. Its back has the same ending, which is held too. For this record DFT relaxed all but the 72 held atoms of the slab's 144 (Zn₆₄O₄₈F₃₂), in a periodic cell of 12.23 by 12.23 Å at 116° (1.34 nm²) that is 32.5 Å high.", "dft": "Plane-wave PAW DFT in our DFT code, with a cutoff of 570 eV (around which the plane waves fade out), the Γ point alone, Gaussian smearing of 0.02 eV and a dipole correction. Each gas is one molecule in a box, at the same cutoff. Structures were converged on r²SCAN+rVV10's own forces, to 0.03 eV/Å unless a doubt says otherwise, by our optimiser, in which a learned potential only chooses the next point. Each energy is then a single point with a search for lower electronic states, magnetic ones included. The values in HSE06-D3(BJ), rev-vdW-DF2, RPBE and ωB97M-V are such single points on r²SCAN+rVV10's structures, and not those methods' own minima or saddles. RPBE has no dispersion term, so can put a state that dispersion binds, as it does a large adsorbed molecule, far too high.", "search": "Each changed surface was searched with the potential PET-MAD-S 1.6, learned from r²SCAN without spin, with D3(BJ) added, in 144 to 624 relaxations from random starts, short hot dynamics, ligands placed anew and hops of anions. Only forms in which every ligand is whole and bonded to the reacting atom, and no other metal atom has moved by over 1.6 Å, were counted. Those counts include a deeper search, from new starts and with more moves of anions, for the surface with 2 Br on its Zn atom and 2 F fewer and the surface without its Zn atom and 2 F. The vacancy was also searched without the limit on moves, which gained 0.1 eV at most. More starts were then made from these states' forms and their relatives' (with other ligands, or more or fewer, on this slab or a like one), and most were first relaxed and ranked with a second learned potential. Such a start led DFT to the given form of [the surface with 2 Br on its Zn atom and 2 F fewer]. This record's counts and times leave out that ranking, and the starts that weren't kept. Molecules' shapes and spins were searched with the learned potential OrbMol-v2. DFT relaxed the lowest one or few of each, and its own lowest is given. A lower form may exist."}, "known_errors": ["This sort missed our check against the temperatures at which chlorosilanes and TiCl₄ begin to etch fluoride powders, which tests only an order. Over 17 cases, the energy of an atom's whole removal from one flat face in r²SCAN+rVV10 put 28 of 38 like pairs (74%) in the measured order, where the mark was 75% and chance gives 50%. Those cases rest on seven slabs, and no other ligand or sort of surface was tested.", "A search with twice the effort and another seed led DFT to a form of one of the changed surfaces over 0.1 eV lower in 11 of 46 repeated cases (by up to 1.33 eV). Those repeats were made without any deeper search. On halides, slabs with 1.5 to 2.1 times the atoms changed 12 cases' energies by 0.076 eV on average (2.1% of their mean size), and by at most 0.22. VASP, on the same structures and where it found the same total moments, changed 26 cases' energies by 0.035 eV on average (1.3% of their mean size), and by at most 0.18. A finer k-mesh changed 24 cases' energies by 0.007 eV on average (0.2% of their mean size), and by at most 0.08.", "With two or more ligands on the atom, one search alone can miss a far lower form. ", "Molecules and crystals passed our check of the changes between like cases, against measured or tabulated enthalpies, which include the vibrations that these energies lack. r²SCAN+rVV10's mean errors, with their shares of the enthalpies' mean size, were 0.17 eV (5%) for 19 sublimations of halides, 0.10 eV (9%) for 13 gaseous dimers and adducts, 0.31 eV (33%) for 9 gas reactions that each exchange two to four F for Cl (half of it from InF₃ alone) and 0.33 eV (35%) for 4 reactions that form gaseous acetylacetonates. In the first two groups its values mostly lie above the enthalpies. On r²SCAN+rVV10's structures the four shares were 4, 8, 50 and 52% in HSE06-D3(BJ); 11, 10, 39 and 46% in rev-vdW-DF2; 43, 42, 41 and 53% in RPBE; 4, 5, 35 and 24% in ωB97M-V.", "Energies are electronic ones, extrapolated to no smearing, with no zero-point, thermal or entropy terms and no spin–orbit coupling. They hold for this slab and coverage, and the slab's size wasn't varied for this case.", "These are differences between minima. No barrier was calculated, nor any decomposition of the ligands, and each gas is the one written molecule, though some would condense or form larger ones."], "values": [{"quantity": "energy to take up the last ligand from its acid", "definition": "[the surface with 1 Br on its Zn atom and 1 F fewer] + HBr → [the surface with 2 Br on its Zn atom and 2 F fewer] + HF", "eV": {"r²SCAN+rVV10": -0.62, "ωB97M-V": -0.63}}, {"quantity": "energy for the atom to leave with its ligands", "definition": "[the surface with 2 Br on its Zn atom and 2 F fewer] → [the surface without its Zn atom and 2 F] + ZnBr₂", "eV": {"r²SCAN+rVV10": 2.5, "HSE06-D3(BJ)": 2.24, "rev-vdW-DF2": 1.76, "ωB97M-V": 2.36}}, {"quantity": "energy for the atom to leave as its plain halide", "definition": "[the starting surface] → [the surface without its Zn atom and 2 F] + ZnF₂", "eV": {"r²SCAN+rVV10": 2.76, "HSE06-D3(BJ)": 2.6, "rev-vdW-DF2": 2.21, "RPBE": 1.41, "ωB97M-V": 2.68}, "agreement": "The 4 methods with dispersion agree on the sign, and span 0.55 eV, or 20% of r²SCAN+rVV10's value. RPBE, without dispersion, has the same sign as r²SCAN+rVV10."}, {"quantity": "energy of the whole removal from this site", "definition": "[the starting surface] + 2 HBr → [the surface without its Zn atom and 2 F] + ZnBr₂ + 2 HF", "eV": {"r²SCAN+rVV10": 1.11, "HSE06-D3(BJ)": 0.76, "rev-vdW-DF2": 0.68, "RPBE": -0.15, "ωB97M-V": 0.97}, "agreement": "The 4 methods with dispersion agree on the sign, and span 0.43 eV, or 39% of r²SCAN+rVV10's value. RPBE, without dispersion, has the opposite sign to r²SCAN+rVV10."}, {"quantity": "energy to take up the last ligand from another reagent", "definition": "[the surface with 1 Br on its Zn atom and 1 F fewer] + SiBr₄ → [the surface with 2 Br on its Zn atom and 2 F fewer] + SiFBr₃", "eV": {"r²SCAN+rVV10": -1.17, "ωB97M-V": -1.16}}, {"quantity": "energy of the whole removal from this site by that reagent", "definition": "[the starting surface] + 2 SiBr₄ → [the surface without its Zn atom and 2 F] + ZnBr₂ + 2 SiFBr₃", "eV": {"r²SCAN+rVV10": 0.01, "HSE06-D3(BJ)": -0.04, "rev-vdW-DF2": -0.28, "RPBE": -1.06, "ωB97M-V": -0.1}, "agreement": "The 4 methods with dispersion lie on both sides of zero, and span 0.29 eV."}], "notes": ["With 2 Br, 1 of the surface's own O has changed site. That state's energy includes this, on which the methods can differ much.", "With 2 Br, the Zn atom has moved 4.2 Å from its site, and is already partly removed.", "Around the vacancy, 1 of the surface's own O has changed site. That state's energy includes this, on which the methods can differ much."], "states": {"about": "All of these are r²SCAN+rVV10's, unless a key names another method. An atom's number is its place in the cell, and a bonded neighbour is any atom within about 1.3 times the sum of the covalent radii. A slab's gap and edges are those of the whole thin slab at its k-points, surface states and underside included, so they aren't the material's own. Where a molecule has no bound empty level, its LUMO is a state of its box. The dipole is the whole cell's, and is positive where its positive end is on top. Numbers differ from state to state. Positions are those of the reacting atom, its ligands and their bonded neighbours, or of the atoms around a vacancy, with the vacuum along +z.", "each": [{"state": "the starting surface", "formula": "Zn₆₄O₄₈F₃₂", "bonded_neighbours_Å": {"Zn131": "F139 1.92, F144 1.94, F122 2.08, F107 2.23, O117 2.01"}, "bonds_that_tie_it_to_the_surface_Å": {"Zn131": [1.92, 1.94, 2.01, 2.08, 2.23]}, "bader_charges_e": {"Zn131": 1.46}, "gap_eV": {"r²SCAN+rVV10": 1.79, "HSE06-D3(BJ)": 3.08}, "band_edges_from_the_vacuum_eV": {"r²SCAN+rVV10": {"highest_filled": -7.93, "lowest_empty": -6.14}, "HSE06-D3(BJ)": {"highest_filled": -8.88, "lowest_empty": -5.8}}, "dipole_e_Å": -0.04, "positions_Å": "F107 -1.09 4.79 15.83; O117 0.61 7.13 16.27; F122 1.87 4.48 16.88; Zn131 0.19 5.58 17.47; F139 -0.90 4.21 18.26; F144 0.99 6.71 18.82"}, {"state": "the surface with 1 Br on its Zn atom and 1 F fewer", "formula": "Zn₆₄O₄₈BrF₃₁", "other_starts_relaxed_by_dft_lie_higher_by_eV": [0.0, 0.06], "bonded_neighbours_Å": {"Zn130": "F143 1.94, F121 2.07, F138 2.30, O116 1.99, Br144 2.39"}, "bonds_that_tie_it_to_the_surface_Å": {"Zn130": [1.94, 1.99, 2.07, 2.3]}, "ligands'_bonds_to_metal_atoms_Å": ["Br: Br144–Zn130 2.39, Br144–Zn135 2.42"], "rise_from_its_starting_place_Å": 0.05, "bader_charges_e": {"Zn130": 1.33, "Br144": -0.47}, "gap_eV": {"r²SCAN+rVV10": 1.77, "HSE06-D3(BJ)": 3.0}, "dipole_e_Å": -0.01}, {"state": "the surface with 2 Br on its Zn atom and 2 F fewer", "formula": "Zn₆₄O₄₈Br₂F₃₀", "other_starts_relaxed_by_dft_lie_higher_by_eV": [0.09, 0.09, 0.41, 0.41], "bonded_neighbours_Å": {"Zn131": "O126 1.96, F142 1.97, Br144 2.41, Br143 2.42"}, "bonds_that_tie_it_to_the_surface_Å": {"Zn131": [1.96, 1.97]}, "ligands'_bonds_to_metal_atoms_Å": ["Br: Br143–Zn129 2.88, Br143–Zn131 2.42, Br143–Zn134 2.67", "Br: Br144–Zn130 2.84, Br144–Zn131 2.41, Br144–Zn133 2.72"], "rise_from_its_starting_place_Å": 1.35, "bader_charges_e": {"Zn131": 1.2, "Br143": -0.52, "Br144": -0.53, "sum over the ligands": -1.05}, "gap_eV": {"r²SCAN+rVV10": 1.84, "HSE06-D3(BJ)": 3.13}, "band_edges_from_the_vacuum_eV": {"r²SCAN+rVV10": {"highest_filled": -7.16, "lowest_empty": -5.32}, "HSE06-D3(BJ)": {"highest_filled": -8.05, "lowest_empty": -4.92}}, "dipole_e_Å": 0.58, "positions_Å": "O126 -0.81 9.99 16.96; Zn129 -4.28 8.39 17.43; Zn130 3.47 11.10 17.33; Zn131 -0.44 9.51 18.82; Zn133 2.04 8.33 17.44; Zn134 -2.46 11.02 17.28; F142 0.26 7.77 18.20; Br143 -2.75 9.62 19.53; Br144 1.80 10.17 19.43"}, {"state": "HBr", "formula": "HBr", "bonded_neighbours_Å": {"H1": "Br2 1.42"}, "bader_charges_e": {"H1": 0.13, "Br2": -0.13}}, {"state": "HF", "formula": "HF", "bonded_neighbours_Å": {"H1": "F2 0.92"}, "bader_charges_e": {"H1": 0.72, "F2": -0.72}}, {"state": "the surface without its Zn atom and 2 F", "formula": "Zn₆₃O₄₈F₃₀", "other_starts_relaxed_by_dft_lie_higher_by_eV": [0.57], "bonded_neighbours_Å": {"F141": "Zn113 2.04, Zn101 2.05, Zn132 2.16", "F122": "Zn110 1.92, Zn115 1.98", "Zn113": "O126 1.84, O97 1.94, F124 1.99, F141 2.04", "Zn112": "O127 1.84, O95 1.94, F124 1.99, F106 2.04", "Zn101": "O99 1.93, O79 1.94, O76 1.96, F141 2.05", "Zn135": "O128 1.86, O120 1.96, F139 1.93, F106 2.23", "Zn91": "O78 1.94, O96 1.94, O76 1.95, F106 2.04", "O117": "Zn90 1.93, Zn109 1.94, Zn132 1.97, Zn130 2.05"}, "gap_eV": {"r²SCAN+rVV10": 1.8, "HSE06-D3(BJ)": 3.09}, "dipole_e_Å": 0.03, "positions_Å": "Zn91 -0.54 4.08 14.19; Zn101 1.22 6.85 14.25; Zn112 -2.98 5.39 16.13; Zn113 -1.09 8.41 16.19; O117 2.30 10.07 16.04; F122 2.46 4.15 17.10; Zn135 -1.55 2.36 17.23; F141 0.70 7.43 16.14"}, {"state": "ZnBr₂", "formula": "ZnBr₂", "bonded_neighbours_Å": {"Zn1": "Br2 2.19, Br3 2.19"}, "bader_charges_e": {"Zn1": 0.95, "Br2": -0.47, "Br3": -0.47}, "homo_lumo_gap_eV": {"r²SCAN+rVV10": 5.29, "HSE06-D3(BJ)": 6.05}, "positions_Å": "Zn1 8.00 8.00 8.00; Br2 9.18 6.50 6.92; Br3 6.83 9.50 9.08"}, {"state": "ZnF₂", "formula": "ZnF₂", "bonded_neighbours_Å": {"Zn1": "F3 1.71, F2 1.71"}, "bader_charges_e": {"Zn1": 1.36, "F3": -0.68}}, {"state": "SiBr₄", "formula": "SiBr₄", "bonded_neighbours_Å": {"Si1": "Br4 2.19, Br3 2.19, Br5 2.19, Br2 2.19"}, "bader_charges_e": {"Si1": 2.72, "Br5": -0.68}}, {"state": "SiFBr₃", "formula": "SiBr₃F", "bonded_neighbours_Å": {"Si1": "F2 1.58, Br3 2.18, Br4 2.18, Br5 2.18"}, "bader_charges_e": {"Si1": 2.94, "F2": -0.86, "Br5": -0.69}}]}, "run_times": ["r²SCAN+rVV10 relaxation in our DFT code, with the learned potential PET-MAD choosing the steps, 16 runs (141 to 144 atoms): 41 to 188 s each on 16 vCPUs (AMD EPYC, AMD EPYC 9755, Intel Xeon, Intel Xeon 6975P-C).", "r²SCAN+rVV10 single point in our DFT code, with a search for lower electronic states, 16 runs (141 to 144 atoms): 67 to 488 s each on 16 vCPUs (AMD EPYC, AMD EPYC 9755, Intel Xeon, Intel Xeon 6975P-C).", "search for low forms with the learned potential PET-MAD and D3(BJ), 8 runs (141 to 144 atoms): 869 to 4,819 s each on 16 vCPUs (AMD EPYC, Intel Xeon).", "search for low forms with the learned potential PET-MAD and D3(BJ) (144 atoms): 1,918 s on 32 vCPUs (AMD EPYC).", "rev-vdW-DF2 single point in our DFT code, with a search for lower electronic states, 5 runs (141 to 144 atoms): 46 to 134 s each on 16 vCPUs (AMD EPYC, AMD EPYC 9755, Intel Xeon 6975P-C).", "RPBE single point in our DFT code, with a search for lower electronic states, 5 runs (141 to 144 atoms): 33 to 95 s each on 16 vCPUs (AMD EPYC, AMD EPYC 9755, AMD EPYC 9R45).", "HSE06-D3(BJ) single point in our DFT code, with a search for lower electronic states, 2 runs (144 atoms): 15 to 16 s each on one H200.", "ωB97M-V single point in our DFT code, with a search for lower electronic states, 2 runs (144 atoms): 29 to 34 s each on one H200.", "HSE06-D3(BJ) single point in our DFT code, with a search for lower electronic states (144 atoms): 17 s on one H100.", "ωB97M-V single point in our DFT code, with a search for lower electronic states (144 atoms): 32 s on one H100.", "search for a molecule's low forms with the learned potential OrbMol-v2, 6 runs (2 to 5 atoms): 9 to 16 s each on 8 vCPUs (AMD EPYC, Intel Xeon).", "r²SCAN+rVV10 relaxation of a molecule in our DFT code, with the learned potential OrbMol-v2 choosing the steps, 6 runs (2 to 5 atoms): 12 to 22 s each on 16 vCPUs (AMD EPYC).", "r²SCAN+rVV10 single point of a molecule in our DFT code, with a search for lower electronic states, 6 runs (2 to 5 atoms): 30 to 40 s each on 8 vCPUs (AMD EPYC).", "rev-vdW-DF2 single point of a molecule in our DFT code, with a search for lower electronic states, 6 runs (2 to 5 atoms): 16 to 39 s each on 8 vCPUs (AMD EPYC).", "RPBE single point of a molecule in our DFT code, with a search for lower electronic states, 6 runs (2 to 5 atoms): 9 to 18 s each on 8 vCPUs (AMD EPYC).", "HSE06-D3(BJ) single point of a molecule in our DFT code, with a search for lower electronic states, 3 runs (2 to 3 atoms): 19 to 22 s each on 8 vCPUs (AMD EPYC).", "ωB97M-V single point of a molecule in our DFT code, with a search for lower electronic states, 3 runs (2 to 3 atoms): 59 to 66 s each on 8 vCPUs (AMD EPYC).", "HSE06-D3(BJ) single point in our DFT code, with a search for lower electronic states, 2 runs (141 atoms): 345 to 509 s each on 16 vCPUs (AMD EPYC, Intel Xeon).", "ωB97M-V single point in our DFT code, with a search for lower electronic states, 2 runs (141 atoms): 937 to 1,202 s each on 16 vCPUs (AMD EPYC).", "HSE06-D3(BJ) single point of a molecule in our DFT code, with a search for lower electronic states, 3 runs (3 to 5 atoms): 9 to 11 s each on one H200.", "ωB97M-V single point of a molecule in our DFT code, with a search for lower electronic states, 2 runs (3 to 5 atoms): 17 to 19 s each on one H200.", "ωB97M-V single point of a molecule in our DFT code, with a search for lower electronic states (5 atoms): 17 s on one H100."]}